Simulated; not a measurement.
{"formula": "K2PbCdI6", "space_group": "R3", "property": "Bader charges", "method": {"name": "r²SCAN+rVV10, with Bader's analysis of the density", "program": "our DFT code", "known_error": "In our tests on over 100 crystals, our DFT code's and VASP's mean charges of an element differed by 0.01 e in the median, and by about 0.3 e at most, in perchlorates, where our DFT code's match a calculation with all the electrons."}, "notes": ["A Bader charge is not an oxidation state: in a salt it's usually smaller, and in an alloy it also counts how the atoms share the space.", "Our own script averages the atoms' charges, and gives any maximum of the density on a bond between two like atoms of a non-metal or metalloid to those atoms.", "The values leave out spin–orbit coupling.", "The remaining notes are on the crystal's structure and ground state.", "Without spin–orbit coupling, the gap in r²SCAN+rVV10 of a halide of Tl or Pb is typically about 10% too narrow.", "With spin–orbit coupling a gap in r²SCAN+rVV10 is usually too narrow, so it needn't be nearer the real one than the gap without."], "values": {"mean_charges_e": {"K": 0.85, "Pb": 1.02, "Cd": 0.92, "I": -0.6}, "mean_basin_volumes_Å3": {"K": 23.4, "Pb": 26.7, "Cd": 18.9, "I": 53.2}}, "structure": {"cell": {"a": 8.389, "c": 20.794}, "sites": [["K", "3a", 0, 0, 0], ["K", "3a", 0, 0, 0.4968], ["Pb", "3a", 0, 0, 0.213], ["Cd", "3a", 0, 0, 0.7122], ["I", "9b", 0.0081, 0.403, 0.4544], ["I", "9b", 0.0746, 0.7204, 0.2916]], "relaxed_in": "r²SCAN+rVV10", "starting_structure": "a calculated one from the Alexandria database"}, "ground_state": {"method": "r²SCAN+rVV10", "program": "our DFT code", "energy_above_hull_meV_per_atom": 49, "magnetic_order": "none"}, "notes_on_the_results": {"notes": ["The basins leave out 3% of the cell, where the density is under 0.001 electrons per bohr³."]}, "run_times": {"this_property": ["Our DFT code, r²SCAN+rVV10 single point with Bader charges (10 atoms, 98 k-points): 67 s on 4 vCPUs (Intel Xeon)."]}}